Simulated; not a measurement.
{"formula": "SrPd2Si2", "space_group": "Fddd", "property": "Bader charges", "method": {"name": "r²SCAN, with Bader's analysis of the density", "program": "our DFT code", "known_error": "In our tests on over 100 crystals, our DFT code's and VASP's mean charges of an element differed by 0.01 e in the median, and by about 0.3 e at most, in perchlorates, where our DFT code's match a calculation with all the electrons."}, "notes": ["A Bader charge is not an oxidation state: in a salt it's usually smaller, and in an alloy it also counts how the atoms share the space.", "Our own script averages the atoms' charges, and gives any maximum of the density on a bond between two like atoms of a non-metal or metalloid to those atoms.", "Electrons between the atoms, as in an electride, count as an atom's unless the density has a maximum there."], "caution": "The crystal's structure or ground state is in some doubt; see the notes after the results.", "structure": {"origin_choice": 2, "cell": {"a": 5.836, "b": 10.42, "c": 13.032}, "sites": [["Sr", "8a", 0.125, 0.125, 0.125], ["Pd", "16g", 0.125, 0.125, 0.5148], ["Si", "16f", 0.125, 0.4373, 0.125]], "relaxed_in": "r²SCAN", "starting_structure": "a calculated one from the Alexandria database"}, "values": {"mean_charges_e": {"Sr": 1.43, "Pd": -0.92, "Si": 0.21}, "mean_basin_volumes_Å3": {"Sr": 18.6, "Pd": 21.5, "Si": 18.7}}, "ground_state": {"method": "r²SCAN", "program": "our DFT code", "energy_above_hull_meV_per_atom": 74, "magnetic_order": "none"}, "notes_on_the_results": {"notes": ["The remaining notes are on the crystal's structure and ground state.", "The crystal lies 74 meV per atom above another structure of this formula, one from the Materials Project in space group I4/mmm."]}, "run_times": {"this_property": ["Our DFT code, r²SCAN single point with Bader charges (10 atoms, 480 k-points): 41 s on 4 vCPUs (Intel Xeon)."]}}